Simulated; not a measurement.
{"formula": "Ca(AsF6)2", "space_group": "P-4m2", "property": "band gap under pressure", "method": {"name": "r²SCAN+rVV10, from cells of slightly less and more volume with the shape and atoms relaxed, at 0 K", "program": "dft", "known_error": "In our tests of r²SCAN on nine mostly stiff crystals without moments, the gap's dE/d ln V was on average 1.0 eV from the measured one and its dE/dP 7 meV per GPa, though a soft crystal's error per GPa can be many times that."}, "notes": ["Its molecules, chains or layers are only weakly bound to one another, so the modulus, and any slope per GPa, is rough.", "The remaining notes are on the crystal's structure and ground state.", "The gap of a halide in r²SCAN+rVV10 is typically 25 to 35% too narrow, by our tests."], "caution": "Some of these results are doubtful; see the notes after them.", "structure": {"cell": {"a": 5.281, "c": 7.47}, "sites": [["Ca", "1a", 0, 0, 0], ["As", "2g", 0, 0.5, 0.2522], ["F", "2g", 0, 0.5, 0.0123], ["F", "2g", 0, 0.5, 0.4778], ["F", "8l", 0.2269, 0.2619, 0.2347]], "relaxed_in": "r²SCAN+rVV10", "starting_structure": "a calculated one from the Materials Project"}, "values": {"gap_slope_with_pressure_meV_per_GPa": -34.3, "gap_slope_with_log_volume_eV": 0.64, "least_direct_gap_slope_with_log_volume_eV": 0.75, "hydrostatic_bulk_modulus_GPa": 18.5}, "ground_state": {"method": "r²SCAN+rVV10", "program": "dft", "energy_above_hull_meV_per_atom": 42, "band_gap_eV": 6.36, "magnetic_order": "none"}, "notes_on_the_results": {"notes": ["With 2% less and more volume (steps of 0.02 in ln V), and the shape and atoms relaxed, the pressure changes by +0.42 and −0.32 GPa, which is a bulk modulus of 18.5 GPa. Each 1% of volume changes a by 0.29% and c by 0.42%.", "The r²SCAN+rVV10 gap changes by −12 meV when squeezed and by +14 meV when stretched, so dE/d ln V is 0.64 eV and dE/dP is −34.3 meV per GPa.", "The least direct gap changes by −14 meV when squeezed and by +16 meV when stretched, so its dE/d ln V is 0.75 eV and its dE/dP is −40.5 meV per GPa.", "A small strain leads to a lower energy, so the structure may be unstable, and these results are for it with its symmetry kept.", "A slope of under 1 eV in the volume is within the method's error, so even its sign is unsure.", "The remaining notes are on the crystal's structure and ground state.", "The crystal lies 42 meV per atom above another structure of this formula, one built by analogy with a form of MnAs₂F₁₂, in space group I-42d."]}, "run_times": {"this_property": ["r²SCAN+rVV10 relaxation in a fixed cell, 7 runs (15 atoms, 245 k-points): from 9 s (1 step) to 21 s (5 steps) on 16 vCPUs (AMD EPYC), summing to 1.8 min.", "r²SCAN+rVV10 single point with band energies, 3 runs (15 atoms, 75 k-points, bands at 30 k-points): 17 to 18 s each on 4 vCPUs (AMD EPYC), summing to 52 s.", "Together these used 33 vCPU-minutes."]}}